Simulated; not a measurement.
{"formula": "RhGa2Al6", "space_group": "P-62m", "property": "optical response and colour of a metal", "method": {"name": "r²SCAN", "program": "dft", "known_error": "In our tests on 21 metals, its reflectance near 633 nm missed the measured one by 4 percentage points in the median, but by 19 to 28 in copper, TiN and AuAl₂, and in an earlier test by 38 in VN."}, "notes": ["The spectrum is that of independent particles, without local fields or spin–orbit coupling. The free electrons' damping isn't calculated, but taken as 0.1 eV. The transitions between bands are smeared by 0.1 eV, and their lifetimes, which would smooth peaks and dips, are left out.", "A reflectance is a flat surface's at normal incidence, and the colour is that of its mirror reflection in daylight. They and ε are means over polarisations. The film is free-standing and has that mean ε, and the sunlight is AM1.5G. The sphere is far smaller than the wavelength, and a value for a range is a mean over photon energy. The dip is the lowest clear local minimum from 390 to 750 nm, and its place is only rough.", "The lowest plasmon is taken as the first energy at which ε₁ rises through zero with an ε₂ under 2, or under 5 if that zero is sharp. The strongest peak of energy loss can lie far higher. Over 8 eV ε₁ often grazes zero, so the plasmon can be many eV wide, and another zero could have counted. Its energy hasn't been tested against measurement."], "structure": {"cell": {"a": 6.909, "c": 3.533}, "sites": [["Rh", "1a", 0, 0, 0], ["Ga", "2d", "1/3", "2/3", 0.5], ["Al", "3f", 0.3729, 0, 0], ["Al", "3g", 0.7396, 0, 0.5]], "relaxed_in": "r²SCAN", "starting_structure": "a calculated one from the Alexandria database"}, "values": {"unscreened_plasma_energy_of_free_electrons_eV": 6.85, "least_unscreened_plasma_energy_over_polarisations_eV": 5.21, "polarisation_of_plasmon_and_onset": "along c", "lowest_plasmon_eV": 16.65, "interband_onset_eV": null, "reflectance_percent": {"450 nm": 68, "550 nm": 71, "633 nm": 70, "650 nm": 70}, "permittivity_at_633_nm": {"ε1": -2.0, "ε2": 51}, "dip_in_reflectance": {"wavelength_nm": 450, "reflectance_percent": 68}, "interband_ε2": {"0.5 eV": 43, "0.75 eV": 28, "1 eV": 42, "1.25 eV": 26, "1.5 eV": 25, "2 eV": 48, "3 eV": 26, "5 eV": 5.1}, "plasmonic_quality_−ε1/ε2_at_633_nm": 0.04, "colour_CIELAB": {"L*": 88, "a*": -2, "b*": 2, "C*": 2}, "sunlight_absorbed_by_an_opaque_piece_percent": 30, "daylight_through_a_10_nm_film_percent": 8, "width_of_hyperbolic_range_eV": 0.0, "absorption_of_a_small_sphere_in_water_um2_per_um3": {"400 to 700 nm": 7.2, "700 to 1350 nm": 3.1}, "mean_interband_ε2_from_800_to_2500_nm": 32}, "ground_state": {"method": "r²SCAN", "program": "dft", "energy_above_hull_meV_per_atom": 54, "magnetic_order": "none"}, "notes_on_the_results": {"notes": ["The free electrons' plasma energy is 6.85 eV (5.2 across c and 9.3 along c). The plasmon is given for light polarised along c, where the crystal conducts best. With the transitions between bands, the lowest plasmon lies at 16.65 eV, where that polarisation's ε₁ rises through zero and ε₂, with the free electrons' part, is 0.27.", "Up to 8 eV, the mean ε₂ of the transitions between bands has local peaks of 42 at 1.0 eV and 51 at 1.9 eV. For light polarised along c, the ε₂ of the transitions between bands is already over 1 at 0.3 eV, the lowest energy that is looked at, so no onset is given. A clear window, in which it stays under 1 just above the plasmon, is looked for only where the plasmon lies under 5 eV.", "At 633 nm, by axis, ε is 9.0 + 60i across c and −24 + 32i along c. Depending on the polarisation, it reflects 68% across c and 76% along c, a contrast of 8 points.", "Between 0.5 and 5 eV, a small sphere of it in water absorbs with its most prominent peak at 1.29 eV, where its cross-section for each volume is 4.7 μm² per μm³ and ε is 3.0 + 21i for the polarisation that absorbs most. By 5 eV that cross-section has risen further, to 56. The sphere's plasmon needs ε₁ near −3.5 and a small ε₂.", "From 1.26 eV to 2.16 eV, ε₁ is negative for one polarisation and positive for another, and that is the widest of several such stretches. But to count as hyperbolic it has to be larger in size than ε₂ in both, and no such range is 0.05 eV wide. Within that stretch it comes nearest at 1.72 eV, where ε is 34 + 43i across c and −25 + 33i along c."]}, "run_times": {"this_property": ["r²SCAN single point with independent-particle optics (9 atoms, 588 k-points, 83 bands, k·p interpolation between the k-points): 73 s on 4 vCPUs (AMD EPYC)."]}}